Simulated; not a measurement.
{"formula": "RbOsHBr6", "space_group": "P1", "property": "relaxed structure and formation energy", "method": {"name": "r²SCAN+rVV10", "program": "dft"}, "notes": ["DFT took every step of the relaxation. No distortion of lower symmetry was looked for, except any that an order of spins or orbitals brings, so the crystal may be unstable against one.", "The values with spin–orbit coupling rest on a further run, with no atom moved and the spins started along c. All the others leave it out.", "The hull is built from a list of measured and predicted phases of these elements, in the same method. Most of those were relaxed by a learned potential and then loosely by DFT, which in a few left the potential's cell as it was.", "In our tests the cohesive energies of 22 transition metals missed by 0.4 eV per atom on average, and a compound carries its elements' errors in proportion.", "A label such as Br1 counts that element's sites, in the structure's order.", "The formation energy is relative to bcc Rb, hcp Os, H₂ molecules and solid Br₂.", "Our list of phases has no other structure of this formula, so none was compared.", "Its gap is called direct or indirect in the zone of the magnetic cell, which is twice as large as the crystal's primitive cell and folds its bands.", "Without a U, the gap in r²SCAN+rVV10 of a compound with moments on an open d shell can be several times too narrow.", "The magnetic orders were compared without spin–orbit coupling, which is strong on Os, and can change which is lowest.", "r²SCAN+rVV10 can choose the wrong magnetic order, or give one to a crystal that really has none."], "caution": "Some of these results are doubtful; see the notes after them.", "values": {"formation_energy_eV_per_atom": -0.608, "energy_above_hull_meV_per_atom": 55, "cohesive_energy_eV_per_atom": 2.9, "band_gap_eV": 0.51, "gap_is_direct": false, "least_direct_gap_eV": 0.53, "density_g_per_cm3": 4.61, "volume_Å3_per_atom": 30.25, "magnetic_order": "antiferromagnetic", "kind_of_order_is_decided_in_this_method": true, "net_moment_μB_per_formula_unit": 0.0, "formation_energy_with_spin_orbit_eV_per_atom": -0.612, "band_gap_with_spin_orbit_eV": 0.47, "dimensions_of_bonding": 3, "is_polar": true, "nearest_neighbours_Å": {"H–Br": 1.64, "Os–Br": 2.45, "Rb–Br": 3.46}, "neighbours": {"Rb": "10 Br at 3.46 to 3.98 Å [1 more Br at 4.76 Å]", "Os": "6 Br at 2.45 to 2.51 Å [OsBr₆ octahedron]", "H": "2 Br at 1.64 and 1.78 Å (178° apart)", "Br1, Br3 and Br4": "1 Os at 2.46 to 2.51 Å and 2 Rb at 3.53 to 3.79 Å", "Br2": "1 H at 1.78 Å, 1 Os at 2.51 Å and 2 Rb at 3.61 and 3.65 Å", "Br5": "1 H at 1.64 Å, 1 Os at 2.50 Å and 1 Rb at 3.98 Å", "Br6": "1 Os at 2.45 Å and 1 Rb at 3.46 Å"}, "lowest_mixture_of_other_formulas": [{"formula": "Rb2OsBr6", "space_group": "Fm-3m", "share_of_atoms": 0.5, "formation_energy_eV_per_atom": -1.087, "structure_is_by_analogy": true}, {"formula": "OsBr4", "space_group": "Cmmm", "share_of_atoms": 0.278, "formation_energy_eV_per_atom": -0.218, "structure_is_by_analogy": true}, {"formula": "HBr", "space_group": "Cmc2_1", "share_of_atoms": 0.222, "formation_energy_eV_per_atom": -0.264, "structure_is_from": "the Materials Project"}], "energy_above_that_mixture_meV_per_atom": 55}, "structure": {"cell": {"a": 6.893, "b": 6.356, "c": 7.263, "alpha": 91.02, "beta": 105.78, "gamma": 115.79}, "sites": [["Rb", "1a", 0, 0, 0], ["Os", "1a", 0.7834, 0.2413, 0.4527], ["H", "1a", 0.7716, 0.7298, 0.4471], ["Br", "1a", 0.013, 0.4936, 0.2615], ["Br", "1a", 0.0099, 0.0152, 0.4997], ["Br", "1a", 0.0587, 0.5152, 0.7585], ["Br", "1a", 0.5156, -0.0367, 0.1452], ["Br", "1a", 0.5567, 0.4662, 0.4071], ["Br", "1a", 0.5487, -0.012, 0.6368]], "relaxed_in": "r²SCAN+rVV10", "before_relaxation": {"source": "a calculated one from the Alexandria database", "space_group": "P1", "cell": {"a": 6.62, "b": 6.914, "c": 7.382, "alpha": 96.68, "beta": 98.85, "gamma": 111.67}, "sites": [["Rb", "1a", 0, 0, 0], ["Os", "1a", 0.8395, 0.3432, 0.4667], ["H", "1a", 0.3582, 0.3602, 0.4742], ["Br", "1a", 0.0109, 0.5142, 0.2173], ["Br", "1a", 0.0963, 0.1495, 0.4939], ["Br", "1a", 0.1228, 0.6387, 0.7105], ["Br", "1a", 0.5615, 0.0423, 0.2175], ["Br", "1a", 0.585, 0.5413, 0.4454], ["Br", "1a", 0.6587, 0.1685, 0.708]]}}, "notes_on_the_results": {"notes": ["The crystal's relaxation moved far from the starting structure.", "Started from a learned potential's guess instead, DFT relaxes the crystal into another form, which isn't clearly lower.", "By the formula's charges, its Os has four 5d electrons, and in an octahedron spin–orbit coupling usually leaves such an ion with no moment (J = 0). So the real crystal may well have no moments on Os, and no order of them. In our tests K₂OsBr₆ and Ba₂YIrO₆ kept their moments even with the coupling, though both are really non-magnetic (Warzanowski et al., doi:10.1103/PhysRevB.108.125120, 2023; and Hammerath et al., arXiv:1707.06027, 2017)."], "on_the_method": {"known_error": "On compounds with a large volume per atom in our tests, it missed measured formation enthalpies by 0.06 eV per atom and volumes by 1.7% on average. Its competing phases and elements may have used any of our builds. Put on one zero, their energies agreed within 0.13 meV per atom in nine of ten, but about one magnetic run in fifty ended in another state."}}, "run_times": {"relaxation_and_ground_state": ["The learned potential PET-MAD, first guess at the structure, which DFT may not use (9 atoms): 9 s on 4 vCPUs (AMD EPYC).", "r²SCAN+rVV10 single point, 35 runs (spin-polarised): from 9 s (9 atoms, 80 k-points, light settings) to 48 s (36 atoms, 24 k-points, light settings) on 16 vCPUs (Intel Xeon), summing to 13 min.", "r²SCAN+rVV10 single point, 3 runs (9 atoms): from 16 s (72 k-points, light settings) to 52 s (36 k-points, spin-polarised) on 4 vCPUs (Intel Xeon), summing to 86 s.", "r²SCAN+rVV10 relaxation, 9 runs (spin-polarised): from 21 s (9 atoms, 48 k-points, 2 steps) to 94 s (18 atoms, 40 k-points, 8 steps) on 16 vCPUs (Intel Xeon), summing to 6.6 min.", "r²SCAN+rVV10 single point with band energies, 3 runs (18 atoms, spin-polarised): from 22 s (24 k-points, bands at 13 k-points) to 2.7 min (90 k-points, bands at 155 k-points) on 16 vCPUs (Intel Xeon), summing to 4.0 min.", "r²SCAN+rVV10+SOC single point with band energies (18 atoms, 24 k-points, bands at 13 k-points): 56 s on 16 vCPUs (Intel Xeon).", "Together these used 6.5 vCPU-hours."]}}